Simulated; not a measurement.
{"formula": "Y5Ge0.75Si2.25", "space_group": "P6_3/mcm", "property": "random alloy", "of": {"alloy": "Y5(Ge1-xSix)3", "x": 0.75}, "method": {"name": "r²SCAN on a special quasirandom cell of 64 atoms, at 0 K and without the entropy of mixing", "program": "The DFT code, and icet 4.0 for the arrangement", "known_error": "We have no test on such alloys, and in our tests on eight alloys of two metals, the mixing energy missed the measured or fitted one by 17 meV per atom on average, and by 48 in Cu–Au."}, "notes": ["Neither end member was found to have moments, and the cell was calculated without spin.", "The formation energy is relative to hcp Y (ferromagnetic in r²SCAN, unlike the real metal; the moments lower that metal by about 40 meV per Y atom), diamond Si and diamond Ge."], "values": {"mixing_energy_meV_per_atom": -0.2, "interaction_parameter_eV_per_shared_site": -0.003, "formation_energy_eV_per_atom": -0.82, "density_g_per_cm3": 4.69, "volume_Å3_per_atom": 24.86, "volume_above_vegards_law_percent": 0.0}, "structure": {"cell": {"a": 8.465, "c": 6.411}, "sites": [["Y", "4d", "1/3", "2/3", 0], ["Y", "6g", 0.2434, 0, 0.25], [{"Ge": 0.25, "Si": 0.75}, "6g", 0.6064, 0, 0.25]], "relaxed_in": "r²SCAN", "starting_structure": "one between the relaxed Y5Ge3 and Y5Si3, both begun in the structure of Y5Ge3, which is a calculated one from the Materials Project"}, "ground_state": {"method": "r²SCAN", "program": "dft", "energy_above_hull_meV_per_atom": 0}, "notes_on_the_results": {"notes": ["The mixing energy takes the end members on the cell's own k-points, and would be −0.1 meV per atom with them on their usual meshes. In our tests on small cells of metals, the k-points left errors of up to 4 meV per atom in the mixing energy.", "The structure is the supercell's average, in Y5Ge3's symmetry, and the atoms lie up to 0.02 Å from its sites. A learned potential took the relaxation's first steps, and DFT finished it."]}, "run_times": {"this_property": ["r²SCAN single point, 11 runs: from 9 s (16 atoms, 150 k-points, light settings) to 6.8 min (32 atoms, 75 k-points, spin-polarised, light settings) on 4 vCPUs, summing to 13 min.", "r²SCAN relaxation (16 atoms, 150 k-points, 4 steps): 14 s on 4 vCPUs (AMD EPYC 9R45).", "r²SCAN single point with band energies (16 atoms, 150 k-points, bands at 68 k-points): 26 s on 4 vCPUs (Intel Xeon 6975P-C).", "The learned potential PET-MAD, first guess at the structure, which DFT may not use (16 atoms): 8 s on 4 vCPUs (AMD EPYC).", "r²SCAN single point, 3 runs (16 atoms): from 25 s (150 k-points, light settings) to 47 s (288 k-points) on 4 vCPUs (Intel Xeon), summing to 1.9 min.", "r²SCAN single point, 11 runs: from 9 s (16 atoms, 150 k-points, spin-polarised, light settings) to 3.5 min (64 atoms, 72 k-points) on 16 vCPUs, summing to 7.7 min.", "r²SCAN relaxation, 2 runs (4 steps): 14 s (16 atoms, 150 k-points) and 2.8 min (64 atoms, 32 k-points) on 16 vCPUs (Intel Xeon).", "r²SCAN single point with band energies (16 atoms, 150 k-points, bands at 78 k-points): 19 s on 16 vCPUs (Intel Xeon).", "The learned potential PET-MAD, relaxations of the shaken end members, with the choice of their supercell (64 atoms): 18 s on 4 vCPUs (AMD EPYC).", "icet and the learned potential PET-MAD, search for a special quasirandom structure, and its relaxation to start DFT from (64 atoms): 21 s on 4 vCPUs (AMD EPYC).", "Together these used 4.0 vCPU-hours.", "Its runs, timed or not, include those on its pure end members."]}}